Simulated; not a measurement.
{"formula": "Cs2Na2ZnAs2", "space_group": "R-3m", "property": "effective masses", "method": {"name": "r²SCAN+rVV10 without spin–orbit coupling or phonons, as the bare bands' conductivity masses, averaged over each edge's carriers at 300 K", "program": "The DFT code and BoltzTraP2 26.3.1", "known_error": "In our tests against HSE06 with spin–orbit coupling, r²SCAN's mean masses were 8% off for the electrons of 12 semiconductors and 13% off for the holes of nine, which were mostly too light."}, "notes": ["A carrier's mass is the harmonic mean over directions.", "The distance to the next band is the least at one k-point, among the states within 0.1 eV of the edge.", "Coordinates of k are in the reciprocal axes of the conventional cell."], "caution": "Some of these results are doubtful; see the notes after them.", "values": {"electron_mass_mₑ": 0.27, "electron_masses_by_direction_mₑ": {"in the ab plane": 0.24, "along c": 0.36}, "electron_density_of_states_mass_mₑ": 0.27, "effective_density_of_conduction_states_at_300_K_per_cm3": 3.6e+18, "conduction_bottom_at": "Γ", "distance_to_the_next_conduction_band_eV": 1.73, "hole_mass_mₑ": 2.2, "hole_masses_by_direction_mₑ": {"in the ab plane": 2.7, "along c": 1.6}, "hole_density_of_states_mass_mₑ": 8.7, "effective_density_of_valence_states_at_300_K_per_cm3": 6.4e+20, "valence_top_at": "near k = (0.25, 0, 0.25)", "distance_to_the_next_valence_band_eV": 0.0}, "structure": {"cell": {"a": 5.36, "c": 30.219}, "sites": [["Cs", "6c", 0, 0, 0.2054], ["Na", "6c", 0, 0, 0.3802], ["Zn", "3a", 0, 0, 0], ["As", "6c", 0, 0, 0.0751]], "relaxed_in": "r²SCAN+rVV10", "starting_structure": "a calculated one from the Open Quantum Materials Database"}, "ground_state": {"method": "r²SCAN+rVV10", "program": "dft", "energy_above_hull_meV_per_atom": 72, "magnetic_order": "none"}, "notes_on_the_results": {"notes": ["With spin–orbit coupling the valence top is at Γ, so the holes' masses may differ from these.", "The remaining notes are on the crystal's structure and ground state.", "At its size, the gap in r²SCAN+rVV10 is typically 20 to 40% too narrow, by our tests, and can be under half the real one."]}, "run_times": {"this_property": ["r²SCAN+rVV10 single point with band energies, 3 runs (7 atoms, 49 k-points): from 4 s (bands at 1 k-point) to 7 s (bands at 35 k-points) on 4 vCPUs (Intel Xeon), summing to 17 s.", "r²SCAN+rVV10 single point with band energies, 4 runs (7 atoms, 49 k-points): from 5 s (bands at 224 k-points) to 12 s (bands at 320 k-points) on 16 vCPUs (Intel Xeon), summing to 31 s.", "BoltzTraP2, band interpolation and Boltzmann transport (7 atoms, 3 bands, 470 irreducible k-points): 17 s on 4 vCPUs (Intel Xeon).", "Together these used 11 vCPU-minutes."]}}